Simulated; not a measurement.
{"series": "Cl on As's site in different crystals", "what_changes": "the host, in order of its band gap", "about": "These values are gathered from the members' own records, and the series may have further members that aren't given here. A pair of members is compared in the methods that have both. The methods disagree on it if two put it in opposite orders, each by more than any stated margin, and it's otherwise too close to tell if one is within that margin. Signs are counted likewise. A percentage is null where the mean size is within the margin. Agreement between methods doesn't show that they're right.", "quantities": [{"quantity": "the donor level, at which it stops being positive, in eV below the conduction-band bottom", "methods_and_checks": ["Each member is one guest atom in a supercell at one k-point, corrected for the cell's size, and usually by a larger cell in r²SCAN, which in narrow gaps has four. With VASP its structures were searched for in PBEsol and relaxed in r²SCAN, with rVV10 where that is named. The hybrids HSE06 and DD-RSH-CAM, in our DFT code, start mainly from those and from each other's, and r²SCAN's levels are set against HSE06's band edges, so the three aren't independent. Spin–orbit coupling is left out. Where an element has several sites, members may be on different ones. A value that isn't settled is left out, and the members' own records have further doubts. On 104 measured levels r²SCAN was 14% of the gap off on average, which passed our mark. It missed on 3d metals on a site and in Ge. On 105 measured levels HSE06 was 13% of the gap off on average, which passed our mark. It missed on 3d metals on a site, on interstitials and in Ge. On 98 measured levels DD-RSH-CAM was 16% of the gap off on average, which passed our mark. It missed on 3d metals on a site, on interstitials, in Ge, on single acceptors, on interstitial hydrogen and on 3d metals. The tests of the method as it's run here weren't blind: the calculation, and our rules for which values count, were refined after results on those cases had been seen, though nothing was fitted to them. In earlier blind tests against measurement, all three passed our mark on hydrogen and missed it on single donors, and r²SCAN passed it on 3d metals and missed it on single acceptors. A level in the gap is never negative, so the tally of signs says nothing here."], "members": [{"member": "InAs (F-43m)", "note": "A hydrogen-like model gives it in each method.", "r²SCAN+rVV10": 0.0, "HSE06": 0.0, "DD-RSH-CAM": 0.0}, {"member": "In3AlAs4 (P-43m)", "note": "It is (+2/0) in each method.", "r²SCAN+rVV10": 0.18, "HSE06": 0.08, "DD-RSH-CAM": 0.21}, {"member": "GaAs (F-43m)", "note": "It is (+2/0) in each method.", "r²SCAN": 0.32, "HSE06": 0.24, "DD-RSH-CAM": 0.46}, {"member": "Al2SbAs (P-4m2)", "note": "It is (+2/0) in each method.", "r²SCAN+rVV10": 0.6, "HSE06": 0.59, "DD-RSH-CAM": 0.67}, {"member": "Ga7AlAs8 (F-43m)", "note": "It is (+2/0) in each method.", "r²SCAN": 0.39, "HSE06": 0.34, "DD-RSH-CAM": 0.57}, {"member": "Al4Sb3As (P-43m)", "note": "It is (+2/0) in each method.", "r²SCAN+rVV10": 0.59, "HSE06": 0.58, "DD-RSH-CAM": 0.63}, {"member": "Ga3AlAs4 (P-43m)", "note": "It is (+2/0) in each method.", "r²SCAN": 0.53, "HSE06": 0.49, "DD-RSH-CAM": 0.73}, {"member": "BAs (F-43m)", "r²SCAN": 0.92, "HSE06": 1.05, "DD-RSH-CAM": 0.99}, {"member": "Al8SbAs7 (F-43m)", "note": "It is (+2/0) in each method.", "r²SCAN": 0.71, "HSE06": 0.75, "DD-RSH-CAM": 0.82}, {"member": "GaAlAs2 (P-4m2)", "note": "It is (+2/0) in each method.", "r²SCAN": 0.61, "HSE06": 0.58, "DD-RSH-CAM": 0.75}, {"member": "AlAs (F-43m)", "note": "It is (+2/0) in each method.", "r²SCAN": 0.6, "HSE06": 0.63, "DD-RSH-CAM": 0.71}, {"member": "InAl3As4 (P-43m)", "note": "It is (+2/0) in each method.", "r²SCAN": 0.93, "HSE06": 0.92, "DD-RSH-CAM": 0.99}], "agreement": {"margin": 0.05, "all methods": {"on_each_member's_sign": {"agree": 11, "disagree": 0, "too_close_to_tell": 1}, "on_each_pair's_order": {"agree": 55, "disagree": 2, "too_close_to_tell": 9}}, "DD-RSH-CAM against HSE06": {"on_each_member's_sign": {"agree": 11, "disagree": 0, "too_close_to_tell": 1}, "on_each_pair's_order": {"agree": 55, "disagree": 2, "too_close_to_tell": 9}, "mean_difference": 0.107, "mean_absolute_difference_as_percent_of_the_mean_size": 22.4, "mean_absolute_difference_in_changes_between_members_as_percent_of_their_mean_size": 29.6}, "r²SCAN against HSE06": {"on_each_member's_sign": {"agree": 8, "disagree": 0}, "on_each_pair's_order": {"agree": 26, "disagree": 0, "too_close_to_tell": 2}, "mean_difference": 0.00125, "mean_absolute_difference_as_percent_of_the_mean_size": 8.2, "mean_absolute_difference_in_changes_between_members_as_percent_of_their_mean_size": 22.9}, "r²SCAN+rVV10 against HSE06": {"on_each_member's_sign": {"agree": 3, "disagree": 0, "too_close_to_tell": 1}, "on_each_pair's_order": {"agree": 5, "disagree": 0, "too_close_to_tell": 1}, "mean_difference": 0.03, "mean_absolute_difference_as_percent_of_the_mean_size": 9.6, "mean_absolute_difference_in_changes_between_members_as_percent_of_their_mean_size": 13.2}}}, {"quantity": "the acceptor level, at which it turns negative, in eV above the valence-band top", "methods_and_checks": ["Each member is one guest atom in a supercell at one k-point, corrected for the cell's size, and usually by a larger cell in r²SCAN, which in narrow gaps has four. With VASP its structures were searched for in PBEsol and relaxed in r²SCAN, with rVV10 where that is named. The hybrids HSE06 and DD-RSH-CAM, in our DFT code, start mainly from those and from each other's, and r²SCAN's levels are set against HSE06's band edges, so the three aren't independent. Spin–orbit coupling is left out. Where an element has several sites, members may be on different ones. A value that isn't settled is left out, and the members' own records have further doubts. On 104 measured levels r²SCAN was 14% of the gap off on average, which passed our mark. It missed on 3d metals on a site and in Ge. On 105 measured levels HSE06 was 13% of the gap off on average, which passed our mark. It missed on 3d metals on a site, on interstitials and in Ge. On 98 measured levels DD-RSH-CAM was 16% of the gap off on average, which passed our mark. It missed on 3d metals on a site, on interstitials, in Ge, on single acceptors, on interstitial hydrogen and on 3d metals. The tests of the method as it's run here weren't blind: the calculation, and our rules for which values count, were refined after results on those cases had been seen, though nothing was fitted to them. In earlier blind tests against measurement, all three passed our mark on hydrogen and missed it on single donors, and r²SCAN passed it on 3d metals and missed it on single acceptors. A level in the gap is never negative, so the tally of signs says nothing here."], "members": [{"member": "InAs (F-43m)", "note": "None was found in each method."}, {"member": "In3AlAs4 (P-43m)", "note": "None was found in r²SCAN+rVV10 and DD-RSH-CAM. None is counted, though there may be one, in HSE06."}, {"member": "GaAs (F-43m)", "note": "None was found in each method."}, {"member": "Al2SbAs (P-4m2)", "note": "None was found in each method."}, {"member": "Ga7AlAs8 (F-43m)", "note": "None is counted, though there may be one, in each method."}, {"member": "Al4Sb3As (P-43m)", "note": "None was found in each method."}, {"member": "Ga3AlAs4 (P-43m)", "note": "None was found in each method."}, {"member": "BAs (F-43m)", "note": "None was found in HSE06 and DD-RSH-CAM.", "r²SCAN": 1.74}, {"member": "Al8SbAs7 (F-43m)", "note": "None was found in each method."}, {"member": "GaAlAs2 (P-4m2)", "note": "None is counted, though there may be one, in HSE06. It isn't settled in DD-RSH-CAM.", "r²SCAN": 1.83}, {"member": "AlAs (F-43m)", "note": "None was found in HSE06 and DD-RSH-CAM. None is counted, though there may be one, in r²SCAN."}, {"member": "InAl3As4 (P-43m)", "note": "None was found in each method."}]}, {"quantity": "formation energy from the elements at 0 K, with the Fermi level in mid-gap, in eV", "methods_and_checks": ["The guest comes from its element at 0 K, and any atom that it replaces returns to its own, so no compound limits their chemical potentials. The Fermi level is in the middle of HSE06's gap, and each method has its own lowest charge there. The elements have r²SCAN's structures and magnetic orders in each method, but for weak moments and moves worth under 0.05 eV, and any change that r²SCAN found in a larger supercell is added in each. Unless it's noted otherwise, the r²SCAN and rev-vdW-DF2 values are VASP's, shifted by our DFT code's difference from it on single points in r²SCAN. The HSE06 value comes from the same code and supercells as its levels, with no dispersion forces. The rev-vdW-DF2 value comes from single points in VASP on r²SCAN's structures and spins, at each charge within 0.5 eV of the lowest in r²SCAN. HSE06's and rev-vdW-DF2's formation energies haven't been checked against measurements."], "members": [{"member": "InAs (F-43m)", "r²SCAN+rVV10": -0.85, "HSE06": -0.68, "rev-vdW-DF2": -0.91}, {"member": "In3AlAs4 (P-43m)", "r²SCAN+rVV10": -0.39, "HSE06": -0.22, "rev-vdW-DF2": -0.49}, {"member": "GaAs (F-43m)", "r²SCAN": 0.87, "HSE06": 0.93, "rev-vdW-DF2": 0.71}, {"member": "Al2SbAs (P-4m2)", "note": "The charge in mid-gap is +2 in r²SCAN+rVV10, +2 in HSE06, 0 in rev-vdW-DF2.", "r²SCAN+rVV10": 0.76, "HSE06": 1.06, "rev-vdW-DF2": 0.55}, {"member": "Ga7AlAs8 (F-43m)", "r²SCAN": 0.85, "HSE06": 0.91, "rev-vdW-DF2": 0.66}, {"member": "Al4Sb3As (P-43m)", "note": "The charge in mid-gap is +2 in r²SCAN+rVV10, +2 in HSE06, 0 in rev-vdW-DF2.", "r²SCAN+rVV10": 1.01, "HSE06": 1.3, "rev-vdW-DF2": 0.87}, {"member": "Ga3AlAs4 (P-43m)", "r²SCAN": 0.85, "HSE06": 0.93, "rev-vdW-DF2": 0.68}, {"member": "BAs (F-43m)", "note": "The charge in mid-gap is 0 in r²SCAN, 0 in HSE06, +1 in rev-vdW-DF2.", "r²SCAN": 4.11, "HSE06": 4.4, "rev-vdW-DF2": 3.93}, {"member": "Al8SbAs7 (F-43m)", "note": "The charge in mid-gap is +2 in r²SCAN, +2 in HSE06, 0 in rev-vdW-DF2.", "r²SCAN": 0.81, "HSE06": 1.0, "rev-vdW-DF2": 0.57}, {"member": "GaAlAs2 (P-4m2)", "r²SCAN": 0.83, "HSE06": 0.94, "rev-vdW-DF2": 0.67}, {"member": "AlAs (F-43m)", "r²SCAN": 0.94, "HSE06": 1.09, "rev-vdW-DF2": 0.74}, {"member": "InAl3As4 (P-43m)", "r²SCAN": 0.94, "HSE06": 1.08, "rev-vdW-DF2": 0.77}], "agreement": {"margin": 0.1, "all methods": {"on_each_member's_sign": {"agree": 12, "disagree": 0}, "on_each_pair's_order": {"agree": 37, "disagree": 4, "too_close_to_tell": 25}}, "rev-vdW-DF2 against HSE06": {"on_each_member's_sign": {"agree": 12, "disagree": 0}, "on_each_pair's_order": {"agree": 38, "disagree": 4, "too_close_to_tell": 24}, "mean_difference": -0.333, "mean_absolute_difference_as_percent_of_the_mean_size": 27.4, "mean_absolute_difference_in_changes_between_members_as_percent_of_their_mean_size": 10.8}, "r²SCAN against HSE06": {"on_each_member's_sign": {"agree": 8, "disagree": 0}, "on_each_pair's_order": {"agree": 9, "disagree": 0, "too_close_to_tell": 19}, "mean_difference": -0.135, "mean_absolute_difference_as_percent_of_the_mean_size": 9.6, "mean_absolute_difference_in_changes_between_members_as_percent_of_their_mean_size": 9.7}, "r²SCAN+rVV10 against HSE06": {"on_each_member's_sign": {"agree": 4, "disagree": 0}, "on_each_pair's_order": {"agree": 6, "disagree": 0}, "mean_difference": -0.233, "mean_absolute_difference_as_percent_of_the_mean_size": 28.5, "mean_absolute_difference_in_changes_between_members_as_percent_of_their_mean_size": 7.1}}}]}